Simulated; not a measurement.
{"series": "A free film of CeO2, about 1.5 nm thick, at its crystal's own lattice, bare", "what_changes": "the phase and its face", "about": "These values are gathered from the members' own records, and the series may have further members that aren't given here. A pair of members is compared in the methods that have both. The methods disagree on it if two put it in opposite orders, each by more than any stated margin, and it's otherwise too close to tell if one is within that margin. Signs are counted likewise. A percentage is null where the mean size is within the margin. Agreement between methods doesn't show that they're right.", "quantities": [{"quantity": "the mean surface energy of its two faces, in J/m²", "methods_and_checks": ["Single points, in VASP unless another code is named, on r²SCAN+rVV10 structures that the learned potential PET-MAD searched, at 0 K with static nuclei. One-shot HSE06 is HSE06's energy and levels on r²SCAN+rVV10's orbitals, without self-consistency. r²SCAN+rVV10's bare surface energies, as means over Wulff shapes, against 17 measured on oxides, nearly all by calorimetry on powders: 28% off on average (our mark is 25%), and 7 are too large in size; the changes between them are 79% off (mark 50%), and 37 of 49 go the right way. This missed our marks. The measurements disagree too: monoclinic ZrO2 has 3.45 J/m² by its heat of solution (Radha et al., 2009), and 1.93 by that of adsorbing water (Drazin and Castro, 2015). r²SCAN+rVV10's shifts of the outer atoms, against 18 from diffraction on TiO2, Al2O3, MgO and ZnO: 64% off on average (our mark is 40%), and 12 are too large in size; 16 of 18 have the right sign. This missed our marks. A search with twice the effort, from another seed, found a lower form, by over 0.02 J/m², in 0 of 40 bare films that keep their phase. The largest gain was 0.00 J/m², or 0% of their mean surface energy. The records give the forms so found, but a film with no such start may have missed as much."], "members": [{"member": "cubic (fluorite, Fm-3m), (100) with 6 layers (1.6 nm)", "r²SCAN+rVV10": 1.919, "r²SCAN": 1.673, "PBEsol": 1.639, "LDA": 1.913, "one-shot HSE06": 1.51, "HSE06": 1.532}, {"member": "cubic (fluorite, Fm-3m), (110) with 8 layers (1.5 nm)", "r²SCAN+rVV10": 1.435, "r²SCAN": 1.217, "PBEsol": 1.154, "LDA": 1.341, "one-shot HSE06": 1.162, "HSE06": 1.169}, {"member": "cubic (fluorite, Fm-3m), (111) with 5 layers (1.6 nm)", "r²SCAN+rVV10": 1.055, "r²SCAN": 0.843, "PBEsol": 0.827, "LDA": 1.019, "one-shot HSE06": 0.803}], "agreement": {"margin": 0.02, "all methods": {"on_each_member's_sign": {"agree": 3, "disagree": 0}, "on_each_pair's_order": {"agree": 3, "disagree": 0}}, "r²SCAN against r²SCAN+rVV10": {"on_each_member's_sign": {"agree": 3, "disagree": 0}, "on_each_pair's_order": {"agree": 3, "disagree": 0}, "mean_difference": -0.225, "mean_absolute_difference_as_percent_of_the_mean_size": 15.3, "mean_absolute_difference_in_changes_between_members_as_percent_of_their_mean_size": 3.9}, "PBEsol against r²SCAN+rVV10": {"on_each_member's_sign": {"agree": 3, "disagree": 0}, "on_each_pair's_order": {"agree": 3, "disagree": 0}, "mean_difference": -0.263, "mean_absolute_difference_as_percent_of_the_mean_size": 17.9, "mean_absolute_difference_in_changes_between_members_as_percent_of_their_mean_size": 6.1}, "LDA against r²SCAN+rVV10": {"on_each_member's_sign": {"agree": 3, "disagree": 0}, "on_each_pair's_order": {"agree": 3, "disagree": 0}, "mean_difference": -0.0453, "mean_absolute_difference_as_percent_of_the_mean_size": 3.1, "mean_absolute_difference_in_changes_between_members_as_percent_of_their_mean_size": 10.2}, "one-shot HSE06 against r²SCAN+rVV10": {"on_each_member's_sign": {"agree": 3, "disagree": 0}, "on_each_pair's_order": {"agree": 3, "disagree": 0}, "mean_difference": -0.311, "mean_absolute_difference_as_percent_of_the_mean_size": 21.2, "mean_absolute_difference_in_changes_between_members_as_percent_of_their_mean_size": 18.2}, "HSE06 against r²SCAN+rVV10": {"on_each_member's_sign": {"agree": 2, "disagree": 0}, "on_each_pair's_order": {"agree": 1, "disagree": 0}, "mean_difference": -0.327, "mean_absolute_difference_as_percent_of_the_mean_size": 19.5, "mean_absolute_difference_in_changes_between_members_as_percent_of_their_mean_size": 25.0}}}, {"quantity": "the film's energy over the compound's usual crystal, in meV per cation", "methods_and_checks": ["Single points, in VASP unless another code is named, on r²SCAN+rVV10 structures that the learned potential PET-MAD searched, at 0 K with static nuclei. One-shot HSE06 is HSE06's energy and levels on r²SCAN+rVV10's orbitals, without self-consistency. r²SCAN+rVV10's bare surface energies, as means over Wulff shapes, against 17 measured on oxides, nearly all by calorimetry on powders: 28% off on average (our mark is 25%), and 7 are too large in size; the changes between them are 79% off (mark 50%), and 37 of 49 go the right way. This missed our marks. The measurements disagree too: monoclinic ZrO2 has 3.45 J/m² by its heat of solution (Radha et al., 2009), and 1.93 by that of adsorbing water (Drazin and Castro, 2015). r²SCAN+rVV10's shifts of the outer atoms, against 18 from diffraction on TiO2, Al2O3, MgO and ZnO: 64% off on average (our mark is 40%), and 12 are too large in size; 16 of 18 have the right sign. This missed our marks. A search with twice the effort, from another seed, found a lower form, by over 0.02 J/m², in 0 of 40 bare films that keep their phase. The largest gain was 0.00 J/m², or 0% of their mean surface energy. The records give the forms so found, but a film with no such start may have missed as much."], "members": [{"member": "cubic (fluorite, Fm-3m), (100) with 6 layers (1.6 nm)", "r²SCAN+rVV10": 588.0, "r²SCAN": 512.7, "PBEsol": 502.0, "LDA": 586.0, "one-shot HSE06": 462.6, "HSE06": 469.5}, {"member": "cubic (fluorite, Fm-3m), (110) with 8 layers (1.5 nm)", "r²SCAN+rVV10": 466.2, "r²SCAN": 395.5, "PBEsol": 375.1, "LDA": 435.8, "one-shot HSE06": 377.7, "HSE06": 379.8}, {"member": "cubic (fluorite, Fm-3m), (111) with 5 layers (1.6 nm)", "r²SCAN+rVV10": 335.9, "r²SCAN": 268.3, "PBEsol": 263.2, "LDA": 324.5, "one-shot HSE06": 255.6}], "agreement": {"margin": 3.0, "all methods": {"on_each_member's_sign": {"agree": 3, "disagree": 0}, "on_each_pair's_order": {"agree": 3, "disagree": 0}}, "r²SCAN against r²SCAN+rVV10": {"on_each_member's_sign": {"agree": 3, "disagree": 0}, "on_each_pair's_order": {"agree": 3, "disagree": 0}, "mean_difference": -71.2, "mean_absolute_difference_as_percent_of_the_mean_size": 15.4, "mean_absolute_difference_in_changes_between_members_as_percent_of_their_mean_size": 3.1}, "PBEsol against r²SCAN+rVV10": {"on_each_member's_sign": {"agree": 3, "disagree": 0}, "on_each_pair's_order": {"agree": 3, "disagree": 0}, "mean_difference": -83.3, "mean_absolute_difference_as_percent_of_the_mean_size": 18.0, "mean_absolute_difference_in_changes_between_members_as_percent_of_their_mean_size": 7.3}, "LDA against r²SCAN+rVV10": {"on_each_member's_sign": {"agree": 3, "disagree": 0}, "on_each_pair's_order": {"agree": 3, "disagree": 0}, "mean_difference": -14.6, "mean_absolute_difference_as_percent_of_the_mean_size": 3.2, "mean_absolute_difference_in_changes_between_members_as_percent_of_their_mean_size": 11.3}, "one-shot HSE06 against r²SCAN+rVV10": {"on_each_member's_sign": {"agree": 3, "disagree": 0}, "on_each_pair's_order": {"agree": 3, "disagree": 0}, "mean_difference": -98.1, "mean_absolute_difference_as_percent_of_the_mean_size": 21.2, "mean_absolute_difference_in_changes_between_members_as_percent_of_their_mean_size": 17.9}, "HSE06 against r²SCAN+rVV10": {"on_each_member's_sign": {"agree": 2, "disagree": 0}, "on_each_pair's_order": {"agree": 1, "disagree": 0}, "mean_difference": -102.0, "mean_absolute_difference_as_percent_of_the_mean_size": 19.4, "mean_absolute_difference_in_changes_between_members_as_percent_of_their_mean_size": 26.4}}}, {"quantity": "the film's gap, in eV", "methods_and_checks": ["Single points, in VASP unless another code is named, on r²SCAN+rVV10 structures that the learned potential PET-MAD searched, at 0 K with static nuclei. One-shot HSE06 is HSE06's energy and levels on r²SCAN+rVV10's orbitals, without self-consistency. The crystals' ionisation energies in HSE06, one-shot or self-consistent, against 9 from photoemission on oxides and GaN: 7% off on average (our mark is 10%), and 3 are too large in size; the changes between them are 71% off (mark 50%), and 24 of 27 go the right way. This missed our marks. A search with twice the effort, from another seed, found a lower form, by over 0.02 J/m², in 0 of 40 bare films that keep their phase. The largest gain was 0.00 J/m², or 0% of their mean surface energy. The records give the forms so found, but a film with no such start may have missed as much. One-shot gaps are wider than self-consistent ones by 10% in TiO2, 32% in CeO2, and within 5% of them in our other compounds that had both."], "members": [{"member": "cubic (fluorite, Fm-3m), (100) with 6 layers (1.6 nm)", "r²SCAN+rVV10": 1.87, "one-shot HSE06": 4.16, "HSE06": 3.15}, {"member": "cubic (fluorite, Fm-3m), (110) with 8 layers (1.5 nm)", "r²SCAN+rVV10": 1.79, "one-shot HSE06": 4.08, "HSE06": 3.03}, {"member": "cubic (fluorite, Fm-3m), (111) with 5 layers (1.6 nm)", "r²SCAN+rVV10": 2.14, "one-shot HSE06": 4.41}], "agreement": {"margin": 0.05, "all methods": {"on_each_member's_sign": {"agree": 3, "disagree": 0}, "on_each_pair's_order": {"agree": 3, "disagree": 0}}, "one-shot HSE06 against r²SCAN+rVV10": {"on_each_member's_sign": {"agree": 3, "disagree": 0}, "on_each_pair's_order": {"agree": 3, "disagree": 0}, "mean_difference": 2.28, "mean_absolute_difference_as_percent_of_the_mean_size": 118.1, "mean_absolute_difference_in_changes_between_members_as_percent_of_their_mean_size": 5.7}, "HSE06 against r²SCAN+rVV10": {"on_each_member's_sign": {"agree": 2, "disagree": 0}, "on_each_pair's_order": {"agree": 1, "disagree": 0}, "mean_difference": 1.26, "mean_absolute_difference_as_percent_of_the_mean_size": 68.9, "mean_absolute_difference_in_changes_between_members_as_percent_of_their_mean_size": 50.0}}}, {"quantity": "the crystal's ionisation energy through the film's faces, as their mean, in eV", "methods_and_checks": ["Single points, in VASP unless another code is named, on r²SCAN+rVV10 structures that the learned potential PET-MAD searched, at 0 K with static nuclei. One-shot HSE06 is HSE06's energy and levels on r²SCAN+rVV10's orbitals, without self-consistency. The crystals' ionisation energies in HSE06, one-shot or self-consistent, against 9 from photoemission on oxides and GaN: 7% off on average (our mark is 10%), and 3 are too large in size; the changes between them are 71% off (mark 50%), and 24 of 27 go the right way. This missed our marks. A search with twice the effort, from another seed, found a lower form, by over 0.02 J/m², in 0 of 40 bare films that keep their phase. The largest gain was 0.00 J/m², or 0% of their mean surface energy. The records give the forms so found, but a film with no such start may have missed as much. One-shot gaps are wider than self-consistent ones by 10% in TiO2, 32% in CeO2, and within 5% of them in our other compounds that had both."], "members": [{"member": "cubic (fluorite, Fm-3m), (100) with 6 layers (1.6 nm)", "r²SCAN+rVV10": 7.57, "one-shot HSE06": 8.13, "HSE06": 8.3}, {"member": "cubic (fluorite, Fm-3m), (110) with 8 layers (1.5 nm)", "r²SCAN+rVV10": 5.51, "one-shot HSE06": 6.04, "HSE06": 6.12}, {"member": "cubic (fluorite, Fm-3m), (111) with 5 layers (1.6 nm)", "r²SCAN+rVV10": 6.67, "one-shot HSE06": 7.21}], "agreement": {"margin": 0.05, "all methods": {"on_each_member's_sign": {"agree": 3, "disagree": 0}, "on_each_pair's_order": {"agree": 3, "disagree": 0}}, "one-shot HSE06 against r²SCAN+rVV10": {"on_each_member's_sign": {"agree": 3, "disagree": 0}, "on_each_pair's_order": {"agree": 3, "disagree": 0}, "mean_difference": 0.543, "mean_absolute_difference_as_percent_of_the_mean_size": 8.3, "mean_absolute_difference_in_changes_between_members_as_percent_of_their_mean_size": 1.5}, "HSE06 against r²SCAN+rVV10": {"on_each_member's_sign": {"agree": 2, "disagree": 0}, "on_each_pair's_order": {"agree": 1, "disagree": 0}, "mean_difference": 0.67, "mean_absolute_difference_as_percent_of_the_mean_size": 10.2, "mean_absolute_difference_in_changes_between_members_as_percent_of_their_mean_size": 5.8}}}, {"quantity": "the mean surface stress, in N/m", "methods_and_checks": ["Single points, in VASP unless another code is named, on r²SCAN+rVV10 structures that the learned potential PET-MAD searched, at 0 K with static nuclei. One-shot HSE06 is HSE06's energy and levels on r²SCAN+rVV10's orbitals, without self-consistency. It hasn't been checked against measurements. A search with twice the effort, from another seed, found a lower form, by over 0.02 J/m², in 0 of 40 bare films that keep their phase. The largest gain was 0.00 J/m², or 0% of their mean surface energy. The records give the forms so found, but a film with no such start may have missed as much."], "members": [{"member": "cubic (fluorite, Fm-3m), (100) with 6 layers (1.6 nm)", "r²SCAN+rVV10": 1.44}, {"member": "cubic (fluorite, Fm-3m), (110) with 8 layers (1.5 nm)", "r²SCAN+rVV10": 1.45}, {"member": "cubic (fluorite, Fm-3m), (111) with 5 layers (1.6 nm)", "r²SCAN+rVV10": 3.57}]}]}